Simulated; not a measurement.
{"formula": "RbBaPdF6", "space_group": "Imma", "property": "band gap", "method": {"name": "HSE06, without phonons or spin–orbit coupling", "program": "dft", "known_error": "In our one test on a magnet of a 4d or 5d metal HSE06's gap was about 2 eV wider than the measured one, and in 44 magnetic insulators of 3d metals it missed by 0.7 eV on average."}, "notes": ["Excitations within a partly filled d shell can absorb light far below this gap.", "Coordinates of k are in the reciprocal axes of the conventional cell.", "The remaining notes are on the crystal's structure and ground state.", "r²SCAN can choose the wrong magnetic order, or give one to a crystal that really has none."], "values": {"band_gap_eV": 3.26, "gap_type": "indirect, but nearly direct", "valence_top_at": "zone-boundary point k = (0.5, 0, 0.5)", "conduction_bottom_at": "zone-boundary point k = (0.5, 0.5, 0.5)", "least_direct_gap_eV": 3.27, "least_direct_gap_at": "zone-boundary point k = (0.5, 0.5, 0.5)", "sizes_of_the_largest_moments_within_atomic_spheres_μB": {"Pd": 0.61}}, "structure": {"cell": {"a": 8.176, "b": 8.374, "c": 10.054}, "sites": [["Rb", "4e", 0, 0.25, 0.5823], ["Ba", "4a", 0, 0, 0], ["Pd", "4c", 0.25, 0.25, 0.25], ["F", "4e", 0, 0.25, 0.1788], ["F", "4e", 0, 0.25, 0.8584], ["F", "16j", 0.2095, 0.0855, 0.3842]], "relaxed_in": "r²SCAN", "starting_structure": "a calculated one from the Alexandria database"}, "ground_state": {"method": "r²SCAN", "program": "dft", "energy_above_hull_meV_per_atom": 45, "band_gap_eV": 1.49, "magnetic_order": "antiferromagnetic"}, "run_times": {"this_property": ["HSE06 single point with band energies (18 atoms, 3×3×3 k-mesh, bands at 5 k-points, spin-polarised): 29 s on 16 vCPUs (AMD EPYC)."]}}